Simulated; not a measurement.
{"formula": "Ba2GaBiP", "space_group": "P2_1/m", "property": "optical response and colour of a metal", "method": {"name": "r²SCAN+rVV10", "program": "dft", "known_error": "In our tests on 21 metals, its reflectance near 633 nm missed the measured one by 4 percentage points in the median, but by 19 to 28 in copper, TiN and AuAl₂, and in an earlier test by 38 in VN."}, "notes": ["The spectrum is that of independent particles, without local fields or spin–orbit coupling. The free electrons' damping isn't calculated, but taken as 0.1 eV. The transitions between bands are smeared by 0.1 eV, and their lifetimes, which would smooth peaks and dips, are left out.", "A reflectance is a flat surface's at normal incidence, and the colour is that of its mirror reflection in daylight. They and ε are means over polarisations. The film is free-standing and has that mean ε, and the sunlight is AM1.5G. The sphere is far smaller than the wavelength, and a value for a range is a mean over photon energy. The dip is the lowest clear local minimum from 390 to 750 nm, and its place is only rough.", "The lowest plasmon is taken as the first energy at which ε₁ rises through zero with an ε₂ under 2, or under 5 if that zero is sharp. The strongest peak of energy loss can lie far higher. Over 8 eV ε₁ often grazes zero, so the plasmon can be many eV wide, and another zero could have counted. Its energy hasn't been tested against measurement."], "values": {"unscreened_plasma_energy_of_free_electrons_eV": 2.52, "least_unscreened_plasma_energy_over_polarisations_eV": 0.75, "polarisation_of_plasmon_and_onset": "in the direction in which the crystal conducts best", "lowest_plasmon_eV": 10.71, "interband_onset_eV": null, "reflectance_percent": {"450 nm": 36, "550 nm": 30, "633 nm": 29, "650 nm": 30}, "permittivity_at_633_nm": {"ε1": 6.9, "ε2": 6.2}, "dip_in_reflectance": {"wavelength_nm": 610, "reflectance_percent": 29}, "interband_ε2": {"0.5 eV": 4.4, "0.75 eV": 3.5, "1 eV": 6.8, "1.25 eV": 8.1, "1.5 eV": 7.2, "2 eV": 6.1, "3 eV": 9.0, "5 eV": 7.3}, "colour_CIELAB": {"L*": 62, "a*": 1, "b*": -7, "C*": 7}, "sunlight_absorbed_by_an_opaque_piece_percent": 65, "daylight_through_a_10_nm_film_percent": 49, "width_of_hyperbolic_range_eV": 0.47, "absorption_of_a_small_sphere_in_water_um2_per_um3": {"400 to 700 nm": 13, "700 to 1350 nm": 7.6}, "mean_interband_ε2_from_800_to_2500_nm": 6.0}, "structure": {"cell": {"a": 7.647, "b": 4.647, "c": 10.226, "beta": 107.79}, "sites": [["Ba", "2e", 0.2127, 0.25, 0.395], ["Ba", "2e", 0.2436, 0.25, 0.9801], ["Ga", "2e", 0.5223, 0.25, 0.7229], ["Bi", "2e", 0.6864, 0.25, 0.2963], ["P", "2e", 0.83, 0.25, 0.8309]], "relaxed_in": "r²SCAN+rVV10", "starting_structure": "a calculated one from the Alexandria database"}, "ground_state": {"method": "r²SCAN+rVV10", "program": "dft", "energy_above_hull_meV_per_atom": 49, "magnetic_order": "none"}, "notes_on_the_results": {"notes": ["The free electrons' plasma energy is 2.52 eV (4.1 along b, 1.4 at 41° from a and 0.8 at 24° from c). The plasmon is given for light polarised in the direction in which the crystal conducts best. That polarisation's ε₁ first rises through zero at 1.07 eV, but with an ε₂ of 8.8 that is too damped to count as a plasmon. The lowest zero that is sharp, or has little loss, is the plasmon at 10.71 eV.", "Up to 8 eV, the mean ε₂ of the transitions between bands has local peaks of 8.1 at 1.2 eV, 10 at 2.8 eV and 9.1 at 4.0 eV. For light polarised in the direction in which the crystal conducts best, the ε₂ of the transitions between bands is already over 1 at 0.3 eV, the lowest energy that is looked at, so no onset is given. A clear window, in which it stays under 1 just above the plasmon, is looked for only where the plasmon lies under 5 eV.", "At 633 nm, depending on the polarisation, the reflectance runs from 25 to 33%, a contrast of 8 points.", "The absorption of a small sphere of it in water has no strong, clear peak between 0.5 and 5 eV, but rises to 62 μm² per μm³ by 5 eV. The sphere's plasmon needs ε₁ near −3.5 and a small ε₂.", "From 0.45 eV to 0.92 eV the crystal is hyperbolic: ε₁ is negative for one polarisation and positive for another, and in both larger in size than ε₂. The loss matters least at 0.51 eV, where ε is −45 + 20i along b and 6.0 + 2.5i at 36° from c. Its lower end is set by the positive ε₁, and just beyond it ε is 4.3 + 4.5i at 31° from c. Its upper end is set by the negative ε₁, and just beyond it ε is −6.4 + 7.0i along b."]}, "run_times": {"this_property": ["r²SCAN+rVV10 single point with independent-particle optics (10 atoms, 180 k-points, 166 bands, k·p interpolation between the k-points): 57 s on 16 vCPUs (AMD EPYC)."]}}